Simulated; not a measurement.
{"formula": "IrAs3", "space_group": "Im-3", "property": "the elastic constants, and the bulk, shear and Young's moduli", "method": {"name": "small strains, starting from the crystal as relaxed in PBE", "program": "our DFT code", "run_in": "PBE", "as_run": ["Our DFT code strained the relaxed crystal, in PBE."], "in_general": "The cell is strained slightly along each independent direction, its atoms are relaxed, and the elastic constants are read from the stresses, in the ground state's own method and magnetic order. The moduli are Hill's means for a dense polycrystal at 0 K. They say how a perfect crystal gives at first, and nothing of when it yields or breaks. Our DFT code, VASP or ABINIT gives the forces and stresses, and our own scripts fit the constants to them. Outside our DFT code they also relax the atoms, and they correct VASP's stress for its cutoff."}, "notes": ["Our DFT code strained the relaxed crystal, in PBE."], "values": {"bulk_modulus_in_GPa": 129, "shear_modulus_in_GPa": 85, "Young's_modulus_in_GPa": 208}, "structure": {"cell": {"a": 8.584}, "sites": [["Ir", "8c", 0.25, 0.25, 0.25], ["As", "24g", 0, 0.1458, 0.3479]], "relaxed_in": "PBE", "starting_structure": "a measured one from the Crystallography Open Database"}, "notes_on_the_results": {"notes": ["Elastic constants in GPa (atoms relaxed under strains of about 2%): C₁₁ = 252, C₁₂ = 68.2, C₄₄ = 80.0.", "A polycrystal, by Hill's mean: bulk modulus 129 GPa, shear modulus 84.5 GPa, Young's modulus 208 GPa, Poisson's ratio 0.23."]}, "run_times": {"this_calculation": ["Our DFT code, PBE relaxation in a fixed cell for the elastic constants, 2 runs (16 atoms, 9×9×9 k-mesh, 5 steps): 96 s to 5.0 min each on 16 vCPUs."]}}